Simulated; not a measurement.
{"series": "Responses to fields and strains: AlN with n Ga on cation sites and n La on cation sites, in a cell of 48 formula units, stress-free", "what_changes": "the number n", "about": "These values are gathered from the members' own records, and the series may have further members that aren't given here. A pair of members is compared in the methods that have both. The methods disagree on it if two put it in opposite orders, each by more than any stated margin, and it's otherwise too close to tell if one is within that margin. Signs are counted likewise. A percentage is null where the mean size is within the margin. Agreement between methods doesn't show that they're right.", "quantities": [{"quantity": "the wurtzite phase's static permittivity along c", "methods_and_checks": ["DFT, for one domain at 0 K, from structures that the learned potential PET-MAD proposed. Each functional has its own relaxations. Against measurements, the static permittivity of stress-free cells in r²SCAN+rVV10 had errors of −35 to +15% (9 values) in AlN and its alloys."], "members": [{"member": "n = 0 (Al48N48)", "r²SCAN+rVV10": 9.15, "r²SCAN": 9.17, "PBEsol": 9.79, "LDA": 9.53, "HSE06": 9.15}, {"member": "n = 2 (Al44Ga2La2N48)", "r²SCAN+rVV10": 10.23, "r²SCAN": 10.25, "PBEsol": 10.93, "LDA": 10.66, "HSE06": 10.13}, {"member": "n = 4 (Al40Ga4La4N48)", "r²SCAN+rVV10": 11.28, "r²SCAN": 11.3, "PBEsol": 12.05, "LDA": 11.78, "HSE06": 11.08}, {"member": "n = 6 (Al36Ga6La6N48)", "r²SCAN+rVV10": 12.73, "r²SCAN": 12.74, "PBEsol": 13.61, "LDA": 13.36, "HSE06": 12.42}, {"member": "n = 8 (Al32Ga8La8N48)", "r²SCAN+rVV10": 13.53, "r²SCAN": 13.59, "PBEsol": 14.55, "LDA": 14.24, "HSE06": 13.23}], "agreement": {"margin": 0.05, "all methods": {"on_each_member's_sign": {"agree": 5, "disagree": 0}, "on_each_pair's_order": {"agree": 10, "disagree": 0}}, "r²SCAN against r²SCAN+rVV10": {"on_each_member's_sign": {"agree": 5, "disagree": 0}, "on_each_pair's_order": {"agree": 10, "disagree": 0}, "mean_difference": 0.026, "mean_absolute_difference_as_percent_of_the_mean_size": 0.2, "mean_absolute_difference_in_changes_between_members_as_percent_of_their_mean_size": 0.9}, "PBEsol against r²SCAN+rVV10": {"on_each_member's_sign": {"agree": 5, "disagree": 0}, "on_each_pair's_order": {"agree": 10, "disagree": 0}, "mean_difference": 0.802, "mean_absolute_difference_as_percent_of_the_mean_size": 7.0, "mean_absolute_difference_in_changes_between_members_as_percent_of_their_mean_size": 8.3}, "LDA against r²SCAN+rVV10": {"on_each_member's_sign": {"agree": 5, "disagree": 0}, "on_each_pair's_order": {"agree": 10, "disagree": 0}, "mean_difference": 0.53, "mean_absolute_difference_as_percent_of_the_mean_size": 4.7, "mean_absolute_difference_in_changes_between_members_as_percent_of_their_mean_size": 7.6}, "HSE06 against r²SCAN+rVV10": {"on_each_member's_sign": {"agree": 5, "disagree": 0}, "on_each_pair's_order": {"agree": 10, "disagree": 0}, "mean_difference": -0.182, "mean_absolute_difference_as_percent_of_the_mean_size": 1.6, "mean_absolute_difference_in_changes_between_members_as_percent_of_their_mean_size": 7.3}}}, {"quantity": "the wurtzite phase's e33, in C/m²", "methods_and_checks": ["DFT, for one domain at 0 K, from structures that the learned potential PET-MAD proposed. Each functional has its own relaxations. Against measurements, the constants e of stress-free cells in r²SCAN+rVV10 had errors of −13 to +24% (14 values) in AlN and its alloys."], "members": [{"member": "n = 0 (Al48N48)", "r²SCAN+rVV10": 1.51, "r²SCAN": 1.46, "PBEsol": 1.59, "LDA": 1.64, "HSE06": 1.53}, {"member": "n = 2 (Al44Ga2La2N48)", "r²SCAN+rVV10": 1.49, "r²SCAN": 1.44, "PBEsol": 1.57, "LDA": 1.64, "HSE06": 1.5}, {"member": "n = 4 (Al40Ga4La4N48)", "r²SCAN+rVV10": 1.5, "r²SCAN": 1.44, "PBEsol": 1.58, "LDA": 1.65, "HSE06": 1.49}, {"member": "n = 6 (Al36Ga6La6N48)", "r²SCAN+rVV10": 1.48, "r²SCAN": 1.41, "PBEsol": 1.56, "LDA": 1.64, "HSE06": 1.45}, {"member": "n = 8 (Al32Ga8La8N48)", "r²SCAN+rVV10": 1.17, "r²SCAN": 1.11, "PBEsol": 1.24, "LDA": 1.31, "HSE06": 1.15}], "agreement": {"margin": 0.015, "all methods": {"on_each_member's_sign": {"agree": 5, "disagree": 0}, "on_each_pair's_order": {"agree": 4, "disagree": 0, "too_close_to_tell": 6}}, "r²SCAN against r²SCAN+rVV10": {"on_each_member's_sign": {"agree": 5, "disagree": 0}, "on_each_pair's_order": {"agree": 7, "disagree": 0, "too_close_to_tell": 3}, "mean_difference": -0.058, "mean_absolute_difference_as_percent_of_the_mean_size": 4.1, "mean_absolute_difference_in_changes_between_members_as_percent_of_their_mean_size": 7.1}, "PBEsol against r²SCAN+rVV10": {"on_each_member's_sign": {"agree": 5, "disagree": 0}, "on_each_pair's_order": {"agree": 7, "disagree": 0, "too_close_to_tell": 3}, "mean_difference": 0.078, "mean_absolute_difference_as_percent_of_the_mean_size": 5.5, "mean_absolute_difference_in_changes_between_members_as_percent_of_their_mean_size": 2.9}, "LDA against r²SCAN+rVV10": {"on_each_member's_sign": {"agree": 5, "disagree": 0}, "on_each_pair's_order": {"agree": 4, "disagree": 0, "too_close_to_tell": 6}, "mean_difference": 0.146, "mean_absolute_difference_as_percent_of_the_mean_size": 10.2, "mean_absolute_difference_in_changes_between_members_as_percent_of_their_mean_size": 10.0}, "HSE06 against r²SCAN+rVV10": {"on_each_member's_sign": {"agree": 5, "disagree": 0}, "on_each_pair's_order": {"agree": 7, "disagree": 0, "too_close_to_tell": 3}, "mean_difference": -0.006, "mean_absolute_difference_as_percent_of_the_mean_size": 1.3, "mean_absolute_difference_in_changes_between_members_as_percent_of_their_mean_size": 18.6}}}, {"quantity": "the wurtzite phase's d33 with its plane clamped, in pm/V", "methods_and_checks": ["DFT, for one domain at 0 K, from structures that the learned potential PET-MAD proposed. Each functional has its own relaxations. Against measurements, the constants d of stress-free cells in r²SCAN+rVV10 had errors of −22 to +28% (9 values) in AlN and its alloys."], "members": [{"member": "n = 0 (Al48N48)", "r²SCAN+rVV10": 3.92, "r²SCAN": 3.81, "PBEsol": 4.48, "LDA": 4.43, "HSE06": 4.02}, {"member": "n = 2 (Al44Ga2La2N48)", "r²SCAN+rVV10": 4.1, "r²SCAN": 3.97, "PBEsol": 4.7, "LDA": 4.68, "HSE06": 4.16}, {"member": "n = 4 (Al40Ga4La4N48)", "r²SCAN+rVV10": 4.49, "r²SCAN": 4.34, "PBEsol": 5.11, "LDA": 5.1, "HSE06": 4.47}, {"member": "n = 6 (Al36Ga6La6N48)", "r²SCAN+rVV10": 4.77, "r²SCAN": 4.57, "PBEsol": 5.45, "LDA": 5.47, "HSE06": 4.7}, {"member": "n = 8 (Al32Ga8La8N48)", "r²SCAN+rVV10": 3.79, "r²SCAN": 3.64, "PBEsol": 4.34, "LDA": 4.34, "HSE06": 3.75}], "agreement": {"margin": 0.05, "all methods": {"on_each_member's_sign": {"agree": 5, "disagree": 0}, "on_each_pair's_order": {"agree": 10, "disagree": 0}}, "r²SCAN against r²SCAN+rVV10": {"on_each_member's_sign": {"agree": 5, "disagree": 0}, "on_each_pair's_order": {"agree": 10, "disagree": 0}, "mean_difference": -0.148, "mean_absolute_difference_as_percent_of_the_mean_size": 3.5, "mean_absolute_difference_in_changes_between_members_as_percent_of_their_mean_size": 7.9}, "PBEsol against r²SCAN+rVV10": {"on_each_member's_sign": {"agree": 5, "disagree": 0}, "on_each_pair's_order": {"agree": 10, "disagree": 0}, "mean_difference": 0.602, "mean_absolute_difference_as_percent_of_the_mean_size": 14.3, "mean_absolute_difference_in_changes_between_members_as_percent_of_their_mean_size": 12.6}, "LDA against r²SCAN+rVV10": {"on_each_member's_sign": {"agree": 5, "disagree": 0}, "on_each_pair's_order": {"agree": 10, "disagree": 0}, "mean_difference": 0.59, "mean_absolute_difference_as_percent_of_the_mean_size": 14.0, "mean_absolute_difference_in_changes_between_members_as_percent_of_their_mean_size": 17.4}, "HSE06 against r²SCAN+rVV10": {"on_each_member's_sign": {"agree": 5, "disagree": 0}, "on_each_pair's_order": {"agree": 10, "disagree": 0}, "mean_difference": 0.006, "mean_absolute_difference_as_percent_of_the_mean_size": 1.4, "mean_absolute_difference_in_changes_between_members_as_percent_of_their_mean_size": 17.4}}}, {"quantity": "the wurtzite phase's thickness coupling kt², in %", "methods_and_checks": ["DFT, for one domain at 0 K, from structures that the learned potential PET-MAD proposed. Each functional has its own relaxations. Against measurements, the coupling of stress-free cells in r²SCAN+rVV10 had errors of −4 to +94% (7 values) in AlN and its alloys."], "members": [{"member": "n = 0 (Al48N48)", "r²SCAN+rVV10": 6.8, "r²SCAN": 6.4, "PBEsol": 7.6, "LDA": 7.9, "HSE06": 7.1}, {"member": "n = 2 (Al44Ga2La2N48)", "r²SCAN+rVV10": 6.3, "r²SCAN": 5.9, "PBEsol": 7.1, "LDA": 7.5, "HSE06": 6.5}, {"member": "n = 4 (Al40Ga4La4N48)", "r²SCAN+rVV10": 6.3, "r²SCAN": 5.9, "PBEsol": 7.0, "LDA": 7.5, "HSE06": 6.3}, {"member": "n = 6 (Al36Ga6La6N48)", "r²SCAN+rVV10": 5.9, "r²SCAN": 5.4, "PBEsol": 6.6, "LDA": 7.1, "HSE06": 5.8}, {"member": "n = 8 (Al32Ga8La8N48)", "r²SCAN+rVV10": 3.6, "r²SCAN": 3.3, "PBEsol": 4.0, "LDA": 4.3, "HSE06": 3.6}], "agreement": {"margin": 0.15, "all methods": {"on_each_member's_sign": {"agree": 5, "disagree": 0}, "on_each_pair's_order": {"agree": 9, "disagree": 0, "too_close_to_tell": 1}}, "r²SCAN against r²SCAN+rVV10": {"on_each_member's_sign": {"agree": 5, "disagree": 0}, "on_each_pair's_order": {"agree": 9, "disagree": 0, "too_close_to_tell": 1}, "mean_difference": -0.4, "mean_absolute_difference_as_percent_of_the_mean_size": 6.9, "mean_absolute_difference_in_changes_between_members_as_percent_of_their_mean_size": 5.9}, "PBEsol against r²SCAN+rVV10": {"on_each_member's_sign": {"agree": 5, "disagree": 0}, "on_each_pair's_order": {"agree": 9, "disagree": 0, "too_close_to_tell": 1}, "mean_difference": 0.68, "mean_absolute_difference_as_percent_of_the_mean_size": 11.8, "mean_absolute_difference_in_changes_between_members_as_percent_of_their_mean_size": 13.2}, "LDA against r²SCAN+rVV10": {"on_each_member's_sign": {"agree": 5, "disagree": 0}, "on_each_pair's_order": {"agree": 9, "disagree": 0, "too_close_to_tell": 1}, "mean_difference": 1.08, "mean_absolute_difference_as_percent_of_the_mean_size": 18.7, "mean_absolute_difference_in_changes_between_members_as_percent_of_their_mean_size": 16.2}, "HSE06 against r²SCAN+rVV10": {"on_each_member's_sign": {"agree": 5, "disagree": 0}, "on_each_pair's_order": {"agree": 9, "disagree": 0, "too_close_to_tell": 1}, "mean_difference": 0.08, "mean_absolute_difference_as_percent_of_the_mean_size": 2.1, "mean_absolute_difference_in_changes_between_members_as_percent_of_their_mean_size": 14.7}}}, {"quantity": "the wurtzite phase's C33, in GPa", "methods_and_checks": ["DFT, for one domain at 0 K, from structures that the learned potential PET-MAD proposed. Each functional has its own relaxations. Against measurements, the stiffness of stress-free cells in r²SCAN+rVV10 had errors of −16 to +14% (19 values) in AlN and its alloys."], "members": [{"member": "n = 0 (Al48N48)", "r²SCAN+rVV10": 384.0, "r²SCAN": 384.0, "PBEsol": 354.0, "LDA": 371.0, "HSE06": 381.0}, {"member": "n = 2 (Al44Ga2La2N48)", "r²SCAN+rVV10": 362.0, "r²SCAN": 361.0, "PBEsol": 334.0, "LDA": 350.0, "HSE06": 359.0}, {"member": "n = 4 (Al40Ga4La4N48)", "r²SCAN+rVV10": 334.0, "r²SCAN": 333.0, "PBEsol": 309.0, "LDA": 324.0, "HSE06": 333.0}, {"member": "n = 6 (Al36Ga6La6N48)", "r²SCAN+rVV10": 309.0, "r²SCAN": 308.0, "PBEsol": 286.0, "LDA": 300.0, "HSE06": 308.0}, {"member": "n = 8 (Al32Ga8La8N48)", "r²SCAN+rVV10": 309.0, "r²SCAN": 306.0, "PBEsol": 286.0, "LDA": 302.0, "HSE06": 307.0}], "agreement": {"margin": 1.5, "all methods": {"on_each_member's_sign": {"agree": 5, "disagree": 0}, "on_each_pair's_order": {"agree": 9, "disagree": 1}}, "r²SCAN against r²SCAN+rVV10": {"on_each_member's_sign": {"agree": 5, "disagree": 0}, "on_each_pair's_order": {"agree": 9, "disagree": 0, "too_close_to_tell": 1}, "mean_difference": -1.2, "mean_absolute_difference_as_percent_of_the_mean_size": 0.4, "mean_absolute_difference_in_changes_between_members_as_percent_of_their_mean_size": 3.0}, "PBEsol against r²SCAN+rVV10": {"on_each_member's_sign": {"agree": 5, "disagree": 0}, "on_each_pair's_order": {"agree": 9, "disagree": 0, "too_close_to_tell": 1}, "mean_difference": -25.8, "mean_absolute_difference_as_percent_of_the_mean_size": 7.6, "mean_absolute_difference_in_changes_between_members_as_percent_of_their_mean_size": 9.4}, "LDA against r²SCAN+rVV10": {"on_each_member's_sign": {"agree": 5, "disagree": 0}, "on_each_pair's_order": {"agree": 9, "disagree": 0, "too_close_to_tell": 1}, "mean_difference": -10.2, "mean_absolute_difference_as_percent_of_the_mean_size": 3.0, "mean_absolute_difference_in_changes_between_members_as_percent_of_their_mean_size": 7.4}, "HSE06 against r²SCAN+rVV10": {"on_each_member's_sign": {"agree": 5, "disagree": 0}, "on_each_pair's_order": {"agree": 9, "disagree": 0, "too_close_to_tell": 1}, "mean_difference": -2.0, "mean_absolute_difference_as_percent_of_the_mean_size": 0.6, "mean_absolute_difference_in_changes_between_members_as_percent_of_their_mean_size": 3.0}}}]}